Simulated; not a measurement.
{"formula": "SrMg8Al4", "space_group": "I4/mmm", "property": "orbital make-up of the electronic states", "method": {"name": "r²SCAN, with Löwdin's projections of the states", "program": "our DFT code", "known_error": "In our tests on 61 crystals, our DFT code and VASP agreed within 0.05 eV on a centre and 1 point on a share nine times in ten, but another choice of orbitals often changes a share by 10 to 60% of itself, and typically moves a centre by 0.1 eV, or by 0.3 for an early metal's d and 0.7 for a metal's p."}, "notes": ["Our DFT code projects the states on free atoms' orbitals, made orthogonal by Löwdin's method, and our own script averages over energy, so counts and shares are approximate.", "A shell's centre is the mean energy of the middle 80% of its filled states, over all its element's atoms, and its marks are the means around their 10% and 90% points. Its count includes its share of the bonds, so a formally empty shell has one too.", "Energies are from the Fermi level, and states are counted down to −17 eV. A shell may have gaps between its marks, so its centre is a mean and needn't be a level. Weight in a distant band can pull a mark far out, and the centre too.", "Densities of states are of both spins, and are converged to about 5%, except beside narrow peaks and in dips. Those at the Fermi level are averaged over about 0.1 eV, so beside a steep edge they take in its tail.", "The empty d shell of Sr is projected on for the shares, and not for the counts.", "The d shell of Sr is wide enough to take in part of the neighbours' states, so its weight at the Fermi level can be too high."], "caution": "Some of these results are doubtful; see the notes after them.", "values": {"filled_shells": {"Al 3p": {"electrons_per_atom": 3.3, "centre_eV": -2.85, "lower_mark_eV": -5.8, "upper_mark_eV": -0.7}}, "states_at_the_fermi_level_per_eV_per_atom": 0.4, "mean_states_per_eV_per_atom_in_ranges_from_the_fermi_level": {"−1.5 to 0 eV": 0.38, "−0.3 to 0 eV": 0.33, "0 to 0.3 eV": 0.38, "0 to 1.5 eV": 0.43}, "shares_at_the_fermi_level_percent": {"Al 3p": 32, "Sr 4d": 11, "the rest": 57}, "states_at_the_fermi_level_per_eV_per_atom_of_its_element": {"Sr 4d": 0.57, "Al 3p": 0.41}}, "structure": {"cell": {"a": 10.004, "c": 5.697}, "sites": [["Sr", "2a", 0, 0, 0], ["Mg", "8i", 0.3525, 0, 0], ["Mg", "8j", 0.2818, 0.5, 0], ["Al", "8f", 0.25, 0.25, 0.25]], "relaxed_in": "r²SCAN", "starting_structure": "a calculated one from the Alexandria database"}, "ground_state": {"method": "r²SCAN", "program": "our DFT code", "energy_above_hull_meV_per_atom": 17, "magnetic_order": "none"}, "notes_on_the_results": {"notes": ["Within 1.5 eV of the Fermi level the density of states, per eV and atom and averaged over about 0.1 eV, is highest (0.53) at +0.95 eV. Within 1.5 eV of the Fermi level it is lowest (0.33) at −0.15 eV.", "The rest of the states lies in shells that aren't named, such as most elements' outer s, or in no orbital, as between the atoms. At the Fermi level it is so large that the named shells are a poor description. Most metals' empty p shells aren't projected on, so their neighbours' counts and shares take in part of that weight."]}, "run_times": {"this_property": ["Our DFT code, r²SCAN single point with density of states, 2 runs (13 atoms, 7×7×7 k-mesh, 13×13×13 k-mesh for the density of states): 20 to 26 s each on 16 vCPUs (AMD EPYC).", "Of these, the runs added for the analysis of the shells (methods run: r²SCAN) used 6.9 vCPU-minutes.", "Of these, the runs added for the analysis of the Fermi level (methods run: r²SCAN) used 5.3 vCPU-minutes.", "A calculation may also rest on runs that weren't added for it."]}}